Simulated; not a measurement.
{"formula": "Sc2Ru3Cu", "space_group": "R-3m", "property": "Mössbauer parameters", "of": {"nucleus": "99Ru"}, "method": {"name": "r²SCAN", "program": "dft", "known_error": "In our tests its isomer shifts missed 11 measured ones by 0.06 mm/s on average, of a range of 1.9."}, "notes": ["The parameters are for atoms at rest. Velocities are for the γ ray of 89.4 keV. The coupling is eQVzz, for the excited level's tabulated quadrupole moment Q of +231 mb (Stone, IAEA, INDC(NDS)-0833, 2021).", "The hyperfine field rests on the calculated magnetic order, leaves out its orbital and dipolar parts, which can be as large, and isn't given as a value. In our tests on two oxides, with parallel spins, it was 0.9 and 2.9 times the measured one.", "The isomer shift is against Ru metal, from the density at the nucleus by a straight line that is fitted to the measured shifts of 11 sites. Four of those are complex ions, which we calculated in salts of our own choice. We haven't compared this nucleus's calculated couplings with measured ones.", "The gradients are those of the magnetic state, whose order, uneven filling of the orbitals or slight distortion can give a site a gradient or an asymmetry that the structure's symmetry forbids."], "caution": "The crystal's structure or ground state is in some doubt; see the notes after the results.", "structure": {"cell": {"a": 5.128, "c": 12.475}, "sites": [["Sc", "6c", 0, 0, 0.3776], ["Ru", "9d", 0.5, 0, 0.5], ["Cu", "3a", 0, 0, 0]], "relaxed_in": "r²SCAN", "starting_structure": "a calculated one from the Alexandria database"}, "values": {"sites": {"Ru": {"isomer_shift_mm_per_s": 0.16, "quadrupole_coupling_mm_per_s": 0.29, "Vzz_1e21_V_per_m2": 3.72, "asymmetry": 0.5, "Vzz_axis": "at 58° to its shortest bond (to Cu)", "contact_hyperfine_field_T": null}}}, "ground_state": {"method": "r²SCAN", "program": "dft", "energy_above_hull_meV_per_atom": 55, "magnetic_order": "ferromagnetic", "kind_of_order_is_decided_in_this_method": false}, "notes_on_the_results": {"notes": ["At Ru the calculation gives a contact hyperfine field of −10.0 T, counted as positive along the crystal's net spin moment.", "By Löwdin's projections, Ru's d orbitals hold 7.42 electrons, and dxy + dx²−y² − (dxz + dyz)/2 − dz² is −0.10, with z along the axis of Vzz. These counts move charge from anions to cations, so they compare only between sites with like neighbours, and to about 0.03 electron. A positive imbalance makes Vzz more positive, but uneven p orbitals, which aren't counted, often outweigh it.", "The remaining notes are on the crystal's structure and ground state.", "The magnetic order is undecided, since the lowest states are too close to rank with confidence. DFT often gives a metal weak moments that the real one lacks, so this one's may not be real.", "The ground state leaves out spin–orbit coupling, which is strong on Ru, and can change or remove the moments, and with them the order and any gap."]}, "run_times": {"this_property": ["r²SCAN single point with electric field gradients, 2 runs (6 atoms, spin-polarised): 33 s (2,000 k-points) and 59 s (16×16×16 k-mesh) on 16 vCPUs (AMD EPYC).", "r²SCAN single point (6 atoms, 1,024 k-points, spin-polarised): 61 s on 4 vCPUs (AMD EPYC).", "Together these used 29 vCPU-minutes."]}}